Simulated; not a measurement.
{"series": "Selective deposition: Ru(chd)(CO)₃ [tricarbonyl(1,3-cyclohexadiene)ruthenium], with no inhibitor, on two surfaces. The first is each member in turn, and the second is amorphous SiO₂ with 4.1 OH per nm²", "what_changes": "the first surface", "about": "These values are gathered from the members' own records, and the series may have further members that aren't given here. A pair of members is compared in the methods that have both. The methods disagree on it if two put it in opposite orders, each by more than any stated margin, and it's otherwise too close to tell if one is within that margin. Signs are counted likewise. A percentage is null where the mean size is within the margin. Agreement between methods doesn't show that they're right.", "quantities": [{"quantity": "the precursor's binding energy on the first clean surface less that on the second, in eV, which is negative where the first binds it more strongly", "methods_and_checks": ["Plane-wave PAW DFT, on periodic slabs. Learned potentials quenched any glass and proposed the poses and paths, and r²SCAN+rVV10 refined the lowest, so it gives the structures, bond lengths and charges. The other functionals' energies are single points on those structures, with hybrids only where the slab has a gap. A lower pose or path may exist, and only a few sorts of first reaction were searched. This method's transition states missed our check against measurements: r²SCAN+rVV10 put 18 of 19, mostly of small molecules on silicon and metals, lower against the gas than experiments do, and was off by 0.38 eV on average (76% of their mean size, or 3.7 decades in a rate at 250 °C), and rev-vdW-DF2 by 0.30 eV (59%). A second check judged r²SCAN+rVV10's mean errors by pass marks that we fixed beforehand. Its measurements are mostly of small molecules, and its desorptions mostly of weakly bound ones, near 200 K. The 55 free-energy barriers to desorption from metals were 22% off, mostly too high, which passes, but is no better than guessing one value for all (rev-vdW-DF2 was 30% off, mostly too low, and misses). Without Au and Ag r²SCAN+rVV10's error is 32%, which would miss. The 31 on bare oxides and graphite were 18% off, which passes (rev-vdW-DF2 was 29% off, and misses). The 20 prefactors of desorption were 1.5 decades off, mostly too high, which only just passes, but is no better than guessing one value for all. The 16 free-energy barriers to a first reaction on metals were 26% off, mostly too low, which misses (rev-vdW-DF2 was 26% off, mostly too low, and misses). The 14 free-energy barriers to a layer's decomposition on metals were 51% off, mostly too high, which misses, and is no better than guessing one value for all (rev-vdW-DF2 was 50% off, and misses). The worst was four times too high, in a perfect layer that left its fragments no free site, and 3 more layers gave no value. The 10 chances that a precursor reacts at a collision were 4.2 decades off, too high in 8, which misses, and is no better than guessing one value for all (rev-vdW-DF2 was 4.0 decades off, too high in 8, and misses). About half of those references are our estimates from the dose that saturates a face, whereas the calculation is for its best site. The 12 chances that H₂ or CH₄ reacts at a collision with a metal were 1.6 decades off, too high in 12, which passes (rev-vdW-DF2 was 1.0 decades off, too high in 10, and passes). The 43 full layers' densities were 27% off, which misses. On metals the outcome was right for 42 of 43 molecules that react on heating, and 18 of 27 that leave whole, which misses. Another 5 of its slowest cases hadn't ended. No rate was checked for a precursor of Mo, Ru or Hf, on a native oxide, or for any precursor on a layer. These are calculated steps on ideal slabs, and no forecast of whether or where a film grows, even where the methods agree. A rule that we built on such steps called 22 of 50 published cases of selective deposition rightly (44%), where always saying “no selectivity” gets 25."], "members": [{"member": "Cu₂O(100) with 5.6 bridging OH per nm² (a model of copper's native oxide)", "r²SCAN+rVV10": 0.18, "rev-vdW-DF2": 0.22, "optB88-vdW": 0.37, "HSE06-D3(BJ)": 0.17}, {"member": "Si(100)-(2×1), with one H on each dimer atom", "note": "Our H-terminated Si(100) is taken to keep all its H, but a dimer's loss of H₂ costs only 2.2 eV on average in r²SCAN+rVV10. So a hot face has some bare dimers, whose reactions are left out, and can outweigh those that are given.", "r²SCAN+rVV10": 0.49, "rev-vdW-DF2": 0.35, "optB88-vdW": 0.52, "HSE06-D3(BJ)": 0.44, "ωB97M-V": 0.38}, {"member": "TiN(111), with a full layer of O in the places of the next N, and H on one O in three", "note": "Our oxidised TiN ends in a closed, ordered layer, in which each O is bonded to three Ti, with no terminal OH or open Ti. In r²SCAN+rVV10 at 250 °C, eight inhibitors reacted 3 to 26 decades more slowly on it than on our amorphous TiO₂, so a real, disordered oxide on TiN may be far more reactive.", "r²SCAN+rVV10": 0.07, "rev-vdW-DF2": 0.07, "optB88-vdW": 0.21}, {"member": "a disordered RuO₂ layer on Ru(0001), with 3.8 OH per nm² (a model of ruthenium's native oxide)", "note": "Its binding on oxidised Ru has these doubts. The lowest pose, at -1.58 eV in r²SCAN+rVV10, has one of the molecule's own bonds open. It isn't taken as the bound molecule, as a reaction's path opens such a bond on its way. That can be easy, and a molecule that settles in that pose is held more firmly, and may face higher barriers, than is given.", "r²SCAN+rVV10": -0.08, "rev-vdW-DF2": 0.02, "optB88-vdW": 0.11}, {"member": "amorphous MoO₃ with 4.1 OH per nm² (a model of molybdenum's native oxide)", "note": "Its binding on oxidised Mo has these doubts. D3's coefficients for Mo switch near these structures, by a step of about 0.18 eV for each such atom, so HSE06-D3(BJ)'s values are less sure.", "r²SCAN+rVV10": -0.16, "rev-vdW-DF2": 0.03, "optB88-vdW": -0.07, "HSE06-D3(BJ)": -0.02}, {"member": "amorphous Si₃N₄ with 4.3 NH₂ and 4.3 NH per nm²", "r²SCAN+rVV10": 0.16, "rev-vdW-DF2": 0.12, "optB88-vdW": 0.25, "HSE06-D3(BJ)": 0.14, "ωB97M-V": 0.1}, {"member": "amorphous WO₃ with 4.1 OH per nm² (a model of tungsten's native oxide)", "note": "Its binding on oxidised W has these doubts. D3's coefficients for W switch near these structures, by a step of about 0.13 eV for each such atom, so HSE06-D3(BJ)'s values are less sure.", "r²SCAN+rVV10": 0.16, "rev-vdW-DF2": 0.17, "optB88-vdW": 0.27, "HSE06-D3(BJ)": 0.09}, {"member": "bare C54-TiSi₂(001)", "note": "Its binding on TiSi₂(001) has these doubts. The face has rearranged under the bound molecule, in that 2 of its Si–Si bonds parted. The binding includes that, and no barrier to it was searched for. The bound molecule has a bond far longer than in the gas (C–O, by 21%), so it's only loosely called whole.", "r²SCAN+rVV10": -2.26, "rev-vdW-DF2": -2.18, "optB88-vdW": -1.76}, {"member": "bare Co(0001)", "r²SCAN+rVV10": -1.86, "rev-vdW-DF2": -1.79, "optB88-vdW": -1.25}, {"member": "bare Mo(110)", "r²SCAN+rVV10": -4.66, "rev-vdW-DF2": -4.28, "optB88-vdW": -3.67}, {"member": "bare Pt(111)", "note": "Its binding on Pt(111) has these doubts. The bound molecule has a bond far longer than in the gas (Ru–C, by 27%), so it's only loosely called whole. The program warned of the electronic state or energy of the bound molecule (unconfirmed nonmagnetic state).", "r²SCAN+rVV10": -2.25, "rev-vdW-DF2": -1.7, "optB88-vdW": -1.32}, {"member": "bare Ru(0001)", "r²SCAN+rVV10": -3.27, "rev-vdW-DF2": -2.77, "optB88-vdW": -2.11}, {"member": "bare TiN(100)", "r²SCAN+rVV10": -0.65, "rev-vdW-DF2": -0.3, "optB88-vdW": -0.18}, {"member": "bare cubic TaN(100), distorted", "note": "Its binding on TaN(100) has these doubts. The single point of the bound molecule has a force of 0.21 eV/Å, where the run that made its structure had 0.02. That run had no spin, and the single point has moments. Our TaN(100) has only three planes, which may be too few. ", "r²SCAN+rVV10": -2.33, "rev-vdW-DF2": -1.93, "optB88-vdW": -1.73}, {"member": "wurtzite CoO(0001) with 5.7 bridging OH per nm² (a model of cobalt's native oxide)", "note": "Its binding on oxidised Co has these doubts. D3's coefficients for Ru switch near these structures, by a step of about 0.10 eV for each such atom, so HSE06-D3(BJ)'s values are less sure. On the cobalt oxide, rev-vdW-DF2 and optB88-vdW nearly close the slab's gap (to 0.1 and 0.2 eV, against 0.9 in r²SCAN+rVV10 and 2.6 in HSE06-D3(BJ)), so their values there deserve less trust. For two layers' loss by heat they put the products 0.4 to 1.1 eV (18 to 36%) below r²SCAN+rVV10's, where HSE06-D3(BJ) put them 0.3 eV above.", "r²SCAN+rVV10": 0.16, "rev-vdW-DF2": 0.28, "optB88-vdW": 0.39, "HSE06-D3(BJ)": 0.25}]}]}